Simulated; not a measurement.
{"material": "amorphous B₇₅N₁₅Si₁₀ at 2.356 g/cm³", "nominal_atomic_percent": {"B": 75.0, "N": 15.0, "Si": 10.0}, "how_its_cells_were_made": "Learned potentials (NEPs) cooled 6 melts of about 100 atoms (starting temperature 2700 to 3600 K) at 6 to 130 K/ps, at the stated density. Of several coolings of each, the amorphous one of lowest energy was annealed by the learned potential PET-MAD. The amorphous ones were 6 from NEP89. VASP, in r²SCAN+rVV10 without spin, then relaxed each glass's atoms at 0 K. Springs hindered gas molecules from forming while it was hot. The density is an input. So fast a quench leaves far more dangling bonds than a real film has, and the composition may really crystallise or unmix.", "cells": 6, "density": {"method": "It's an input.", "g_per_cm3": 2.36}, "pressure": {"method": "The static pressure at that density, in r²SCAN+rVV10 by our DFT code.", "known_error": "It was within 1.5 GPa of VASP's in 19 films. It depends on the quench, and isn't a prediction of a deposited film's stress.", "gpa": -5.1}, "thermal_conductivity": {"method": "Calculated by the harmonic theory of Allen and Feldman, in r²SCAN+rVV10 without spin, by our plane-wave PAW DFT code. That relaxed each cell's atoms again at its volume, to 0.003 eV/Å, and found its force constants by perturbation theory, at 500 eV and the k-point (¼, ¼, ¼). They were interpolated to 4×4×4 wavevectors, with the long-ranged forces of the Born charges. Those forces are left out in cells 1, 2, 3, 4 and 5, and the levels there are smeared by 0.05 eV. A mode's diffusivity sums its couplings to the others by the heat flux, and we gave that sum's delta function a Gaussian's standard deviation of 2 meV, which is four spacings of the lower half of the modes. The modes have Bose–Einstein statistics, and the structure is frozen at every temperature. Anharmonicity, the long free paths of sound waves, any electrons' heat and a film's interfaces are left out.", "known_error": "It failed its check, and can read far too low. For 17 films of silicon nitride, silicon and carbon at room temperature, it gave a median 0.7 of the measured value, and 0.4 to 1.0 for eight in ten. It told them apart no better than one constant does. Hydrogenated silicon came out at a third of the measured value, and a bulk diamond-like carbon at under a tenth. Three carbon films read 0.8 to 1.5 at room temperature, and 0.4 to 0.9 at 100 K.", "numerical_tests": "In tests on ten networks' cells, more k-points moved the value at 300 K by 1% or less, and the Born charges' forces by up to 3%. Twice the atoms raised silicon's by 11%. VASP's force constants, with our own sum, agreed within about 1% in one cell.", "cautions": ["Some of these results are doubtful; see the notes after them."], "at_300_k_w_per_m_k": 1.29, "its_standard_error_over_the_cells": 0.02, "by_cell_at_300_k_w_per_m_k": {"1": 1.33, "2": 1.35, "3": 1.32, "4": 1.26, "5": 1.22, "6": 1.28}, "thermal_diffusivity_at_300_k_mm2_per_s": 0.544, "by_temperature_w_per_m_k": {"100 K": 0.435, "150 K": 0.727, "200 K": 0.968, "250 K": 1.15, "300 K": 1.29, "400 K": 1.48, "500 K": 1.59, "600 K": 1.65}, "notes_on_the_results": {"cautions": ["In every cell, halving or doubling the Gaussian changes the value at 100 K by 20 to 25%.", "Cell 3: Its response to a field was very uneven, or off by over 10% by the program's estimate, so it was run again without the field."]}}, "minimum_thermal_conductivity": {"method": "Cahill and Pohl's formula, for comparison, with the speeds of sound from Voigt's averages of VASP's r²SCAN+rVV10 elastic constants. For those a learned potential proposed how the ions follow a strain.", "known_error": "For 17 films, the value at 300 K was a median 0.75 of the measured one, and 0.55 to 1.5 for eight in ten. It told them apart no better than one constant does.", "longitudinal_and_transverse_speeds_km_per_s": [11.2, 6.94], "at_300_k_w_per_m_k": 1.8, "at_high_temperature_w_per_m_k": 3.2}, "thermodynamics": {"method": "Our harmonic sums over the same r²SCAN+rVV10 modes of our DFT code, at constant volume.", "known_error": "They weren't checked against measurements. They leave out anharmonicity, expansion, the glass transition and the configurational entropy.", "heat_capacity_j_per_g_k": {"100 K": 0.194, "150 K": 0.408, "200 K": 0.63, "250 K": 0.834, "300 K": 1.01, "400 K": 1.27, "500 K": 1.45, "600 K": 1.56}, "vibrational_entropy_at_300_k_j_per_k_and_mole_of_atoms": 8.82, "zero_point_energy_mev_per_atom": 116.0}, "vibrations": {"method": "Our sums over the same harmonic r²SCAN+rVV10 modes and Allen–Feldman diffusivities of our DFT code, with the cells pooled. A participation ratio is 1 where all atoms share a mode's energy equally.", "known_error": "They weren't checked against measurements. In four cells of various glasses, VASP's wavenumbers agreed within about 5 cm⁻¹ (root mean square). So small a cell describes the lowest band poorly, and overstates a localised mode's participation ratio.", "columns": ["per cent of the modes", "their mean diffusivity in mm²/s", "per cent of the conductivity at 300 K", "their mean participation ratio at Γ", "per cent of the infrared intensity at Γ, by the Born charges of cell 6"], "by_wavenumber_per_cm": {"0 to 100": [0.5, 3.971, 7.2, 0.03, 0.3], "100 to 200": [4.7, 1.104, 17.4, 0.27, 2.3], "200 to 300": [9.2, 0.725, 20.5, 0.35, 4.5], "300 to 400": [11.0, 0.611, 18.7, 0.43, 5.8], "400 to 500": [11.9, 0.496, 14.2, 0.46, 6.1], "500 to 600": [12.8, 0.39, 10.0, 0.46, 7.2], "600 to 700": [11.5, 0.321, 6.1, 0.43, 6.7], "700 to 800": [10.3, 0.245, 3.3, 0.37, 9.0], "800 to 900": [9.6, 0.165, 1.6, 0.29, 8.5], "900 to 1000": [6.7, 0.106, 0.6, 0.21, 11.1], "1000 to 1100": [6.0, 0.061, 0.2, 0.14, 11.1], "1100 to 1200": [3.1, 0.032, 0.0, 0.08, 10.3], "1200 to 1300": [1.6, 0.016, 0.0, 0.05, 4.5], "1300 to 1400": [1.2, 0.01, 0.0, 0.04, 12.7], "1400 to 1500": [0.1, 0.0, 0.0, 0.02, 0.0]}}, "run_times": ["r²SCAN+rVV10 relaxation, perturbation theory and Allen–Feldman sums in our DFT code, 5 runs (100 atoms): 291 to 346 s each on 16 vCPUs (AMD EPYC).", "r²SCAN+rVV10 relaxation, perturbation theory with a field and Allen–Feldman sums in our DFT code, 2 runs (100 atoms): 410 to 419 s each on 16 vCPUs (AMD EPYC)."]}